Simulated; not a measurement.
{"formula": "Pd6PtAu", "space_group": "C2/m", "property": "electric field gradients and quadrupole couplings", "method": {"name": "r²SCAN", "program": "our DFT code", "known_error": "These runs use our DFT code's usual PAW data, as the ground state did."}, "notes": ["The gradients are for atoms at rest. Vzz is the tensor's principal value of largest size. A coupling is the size of eQVzz/h, for the isotope's tabulated quadrupole moment Q (Stone, IAEA, INDC(NDS)-0833, 2021). A site's number counts its element's sites in the structure's order.", "Spin–orbit coupling is left out, which can move the gradients at and beside Pt and Au. In our tests it moved some heavy elements' by next to nothing, and Bi's in Bi₂Se₃ by over half.", "We haven't compared a gradient at Pt with measurement, so the known error doesn't cover it.", "The gradients are those of the magnetic state, whose order, uneven filling of the orbitals or slight distortion can give a site a gradient or an asymmetry that the structure's symmetry forbids. Where it makes a site's atoms differ, the largest is given. An NQR line leaves out the hyperfine field of that order, which would split it.", "The remaining notes are on the crystal's structure and ground state.", "The magnetic orders were compared without spin–orbit coupling, which is strong on Pt, and can change which is lowest."], "caution": "Some of these results are doubtful; see the notes after them.", "structure": {"cell": {"a": 8.822, "b": 3.936, "c": 7.873, "beta": 116.42}, "sites": [["Pd", "4i", 0.249, 0, 0.3723], ["Pd", "4i", 0.2494, 0, 0.8772], ["Pd", "4i", 0.4984, 0, 0.7546], ["Pt", "2a", 0, 0, 0], ["Au", "2c", 0, 0, 0.5]], "relaxed_in": "r²SCAN", "starting_structure": "a calculated one from the Alexandria database"}, "values": {"sites": {"Pd1": {"Vzz_1e21_V_per_m2": 1.41, "asymmetry": 0.77, "isotope": "105Pd", "quadrupole_coupling_size_MHz": 22.4, "highest_NQR_line_MHz": 6.16}, "Pd2": {"Vzz_1e21_V_per_m2": -1.5, "asymmetry": 0.66, "isotope": "105Pd", "quadrupole_coupling_size_MHz": 23.9, "highest_NQR_line_MHz": 6.68}, "Pd3": {"Vzz_1e21_V_per_m2": -0.53, "asymmetry": 0.85, "isotope": "105Pd", "quadrupole_coupling_size_MHz": 8.5, "highest_NQR_line_MHz": 2.3}, "Pt": {"Vzz_1e21_V_per_m2": -1.41, "asymmetry": 0.63}, "Au": {"Vzz_1e21_V_per_m2": -1.26, "asymmetry": 0.06, "Vzz_axis": "at 45° to its shortest bond (to Pd)", "isotope": "197Au", "quadrupole_coupling_size_MHz": 16.6, "highest_NQR_line_MHz": 8.31}}}, "ground_state": {"method": "r²SCAN", "program": "our DFT code", "energy_above_hull_meV_per_atom": 8, "magnetic_order": "ferromagnetic"}, "notes_on_the_results": {"notes": ["By Löwdin's projections in our DFT code, Au's d orbitals hold 9.70 electrons, and dxy + dx²−y² − (dxz + dyz)/2 − dz² is 0.00, with z along the axis of Vzz. These counts move charge from anions to cations, so they compare only between sites with like neighbours, and to about 0.03 electron. A positive imbalance makes Vzz more positive, but uneven p orbitals, which aren't counted, often outweigh it.", "The gradient at Pd1, Pd2, Pd3 and Pt is what is left of large parts that cancel. In our repeats of gradients over 0.3 × 10²¹ V/m² that passed our other checks, our DFT code's and VASP's sizes differed by over a quarter at 3 of 36 sites of Pd.", "The gradient at Au is less sure than the known error says. Those of linear gold(I) were 11 to 38% too small, and those of square-planar gold(III) up to 1.9 mm/s off, most of all where the measured one is near zero.", "At Pd1, Pd2, Pd3 and Pt, a coarser mesh of k-points may change the gradient by up to a quarter, or by 0.04 × 10²¹ V/m² where it is small.", "Where the asymmetry is near 1, Vzz's sign and axis say little.", "The remaining notes are on the crystal's structure and ground state.", "DFT often gives a metal weak moments that the real one lacks, so this one's may not be real.", "Spin–orbit coupling takes the ground state's largest spin moment from 0.53 to 0.32 μB."]}, "run_times": {"this_property": ["Our DFT code, r²SCAN single point with electric field gradients (8 atoms, 3,630 k-points, spin-polarised): 2.5 min on 16 vCPUs (Intel Xeon).", "Our DFT code, r²SCAN single point with electric field gradients on a coarser k-mesh as a check (8 atoms, 1,728 k-points, spin-polarised): 95 s on 16 vCPUs (Intel Xeon).", "Our DFT code, r²SCAN single point (8 atoms, 800 k-points, spin-polarised): 42 s on 16 vCPUs (AMD EPYC).", "Together these used 76 vCPU-minutes."]}}